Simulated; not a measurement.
{"formula": "Ti6VZn5", "space_group": "Cmmm", "property": "altermagnetism and spin splitting", "method": {"name": "r²SCAN", "program": "dft", "known_error": "Its classing of a given order agreed with a second analysis for all 137 antiferromagnets in our tests, so it is as sure as the calculated order and structure."}, "notes": ["The remaining notes are on the crystal's structure and ground state.", "r²SCAN can give a metal moments that are too large, or that the real one lacks, and can choose the wrong order."], "values": {"is_altermagnet": false, "largest_spin_moment_within_a_sphere_μB": 1.81}, "structure": {"cell": {"a": 4.457, "b": 13.365, "c": 6.222}, "sites": [["Ti", "4k", 0, 0, 0.2461], ["Ti", "8n", 0, 0.3334, 0.2442], ["V", "2b", 0.5, 0, 0], ["Zn", "2c", 0.5, 0, 0.5], ["Zn", "4i", 0, 0.1621, 0], ["Zn", "4j", 0, 0.1668, 0.5]], "relaxed_in": "r²SCAN", "starting_structure": "a calculated one from the Alexandria database"}, "ground_state": {"method": "r²SCAN", "program": "dft", "energy_above_hull_meV_per_atom": 19, "magnetic_order": "antiferromagnetic"}, "notes_on_the_results": {"notes": ["In the calculated order, spins are parallel out to 4.46 Å, and opposed in all of the V–V pairs at 6.22 Å and in none at 7.04 Å. The real crystal's pattern can be another.", "It isn't an altermagnet, since a translation takes one spin's atoms to the other's, which makes the two spins' bands the same at every k-point. None of the orders that were searched is one."]}}